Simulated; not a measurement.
{"formula": "Al2GeO5", "space_group": "P-1", "property": "point defect", "of": {"defect": "Sb on Ge's site", "site": ["Ge", "2i", 0.2059, 0.7015, 0.066]}, "method": {"name": "DD-RSH-CAM supercell at one k-point, with the atoms held where r²SCAN left them after a search in PBEsol, and corrected for its size", "program": "VASP 6.6.1, with our DFT code for the band gap and the permittivities, and pydefect 0.10.1 for the correction", "known_error": "Seventeen donors' levels were 0.19 eV from measured ones on average, but the six deeper than 0.1 eV were 0.4 off and the worst 1.7."}, "notes": ["Charges from +1 to −1 were calculated, in a supercell of 96 atoms whose images lie 9.8 Å apart. There, at one mean-value k-point, away from Γ, VASP relaxed twelve defect structures with PBEsol, and then, with r²SCAN, the best at each charge that the defect held. A relaxation stops, often at its first step in the second functional, once it is predicted to gain under 4 meV more in the first or 8 meV in the second, and that gain is counted. One that runs out of steps may have up to 50 meV left. The size correction (after Kumagai and Oba) uses a static permittivity of 8.0 to 9.1 by axis. Of two sites it is on the one that is lowest at a charge of +1, by 0.05 eV in PBEsol. Its other charges were started only there, and on another site its levels may differ.", "Only the nearest neighbours are listed, so longer bonds may be left out.", "The remaining notes are on the crystal's structure and ground state.", "The gap in r²SCAN is typically 20 to 30% too narrow, by our tests."], "caution": "Some of these results are doubtful; see the notes after them.", "values": {"host_band_gap_eV": 8.12, "stable_charges": [1, 0, -1], "transition_levels": [{"charges": "+1/0", "above_valence_band_eV": 5.69, "below_conduction_band_eV": 2.43}, {"charges": "0/-1", "above_valence_band_eV": 5.91, "below_conduction_band_eV": 2.21}]}, "structure": {"cell": {"a": 5.641, "b": 7.262, "c": 8.03, "alpha": 73.91, "beta": 89.86, "gamma": 78.86}, "sites": [["Al", "2i", 0.0446, 0.3177, 0.2971], ["Al", "2i", 0.1409, 0.9025, 0.3898], ["Al", "2i", 0.3392, 0.1078, 0.0885], ["Al", "2i", 0.4484, 0.7083, 0.6974], ["Ge", "2i", 0.2059, 0.7015, 0.066], ["Ge", "2i", 0.309, 0.2944, 0.6679], ["O", "2i", 0.048, 0.2918, 0.0597], ["O", "2i", 0.0583, 0.2833, 0.5475], ["O", "2i", 0.1367, 0.8826, 0.631], ["O", "2i", 0.1639, 0.8989, 0.159], ["O", "2i", 0.2519, 0.5117, 0.7326], ["O", "2i", 0.258, 0.4882, 0.2438], ["O", "2i", 0.3215, 0.1185, 0.3183], ["O", "2i", 0.3732, 0.1029, 0.8625], ["O", "2i", 0.4425, 0.7256, 0.4607], ["O", "2i", 0.4465, 0.7171, 0.9284]], "relaxed_in": "r²SCAN", "starting_structure": "a guess, made by putting other elements into another crystal's structure, and relaxing or resizing it with learned potentials"}, "ground_state": {"method": "r²SCAN", "program": "our DFT code", "energy_above_hull_meV_per_atom": 0, "magnetic_order": "none"}, "notes_on_the_results": {"notes": ["VASP then ran DD-RSH-CAM on three of the defect's structures and on the perfect cell, with the atoms held. Those are the states that were stable in r²SCAN or might become so, and the hybrid hasn't tested any other charge. The valence-band top is the perfect cell's highest level, moved by r²SCAN's step from its k-point to the true top, and the gap of 8.1 eV is DD-RSH-CAM's by our DFT code. DD-RSH-CAM's share of exact exchange falls from 100% at short range to 32% at long range, which is the inverse of the crystal's electronic permittivity, and is half way between at 0.3 Å.", "As the Fermi level rises through the gap, the defect's charge goes from +1 to 0, then −1. (+1/0) lies 5.69 eV above the valence-band top and 2.43 eV below the conduction-band bottom. (0/−1) lies 5.91 eV above the valence-band top and 2.21 eV below the conduction-band bottom.", "Counting from the valence-band top, the study from r²SCAN's energies, in HSE06's gap of 6.0 eV, has (+1/0) at 3.92 eV; (0/−1) at 4.44 eV. That puts (+1/0) 2.12 eV and (0/−1) 1.60 eV below HSE06's conduction-band bottom.", "At a charge of +1, it has 4 O at 1.87 Å, where Ge had 4 O at 1.74 to 1.77 Å. At a charge of 0, with one unpaired electron and 93% of the atoms' spin on four O and one Sb, it has 4 O at 1.94 to 2.01 Å, where Ge had 4 O at 1.74 to 1.77 Å. At a charge of −1, it has 3 O at 1.96 to 2.03 Å, where Ge had 4 O at 1.74 to 1.77 Å (of which 1 O is now 2.42 Å away), and one O atom has moved 0.9 Å away from the defect's site.", "At a charge of −1, DD-RSH-CAM leaves a force of 1.4 eV/Å, net of any in the perfect cell, on an atom, so that state might gain up to some tenths of an eV by relaxing.", "The charge 0 is stable by only 0.11 eV, which is within this method's error, so it may not be stable at all. In our tests on nine oxides of Zn, Cd or main-group metals, DD-RSH-CAM's gap was always wider than the measured one, by 0.7 eV on average. So this gap may be too wide, and levels may lie nearer one edge or both than is given."]}, "run_times": {"this_property": ["Our DFT code, r²SCAN DFPT permittivity and Born charges with their ground state (32 atoms, 36 k-points, further k-points of its own for the field's response): 37 s on 16 vCPUs (AMD EPYC).", "Our DFT code, RPA@r²SCAN dielectric matrix at one q-point with its ground state (32 atoms, 2 k-points, 1,292 empty bands, 150 eV screening cutoff): 30 s on 16 vCPUs (Intel Xeon).", "Our DFT code, DD-RSH-CAM single point (32 atoms, 18 k-points): 1.8 min on 16 vCPUs (Intel Xeon).", "Our DFT code, DD-RSH-CAM's screened stand-in single point with band energies (32 atoms, 18 k-points, bands at 1 k-point): 3.3 min on 16 vCPUs (Intel Xeon).", "Our DFT code, r²SCAN single point (32 atoms, 36 k-points): 13 s on 16 vCPUs (Intel Xeon).", "Our DFT code, HSE06 single point with band energies (32 atoms, 18 k-points, bands at 1 k-point): 76 s on 16 vCPUs (Intel Xeon).", "Our DFT code, r²SCAN single point with band energies (32 atoms, 60 k-points, bands at 4 k-points): 10 s on 16 vCPUs (Intel Xeon).", "Our DFT code, r²SCAN DFPT Γ-point phonons, permittivity and Born charges with their ground state (32 atoms, 36 k-points, further k-points of its own for the field's response): 1.8 min on 16 vCPUs (AMD EPYC).", "pydefect, finite-size charge corrections, 13 runs: 2 to 3 s each on 4 vCPUs, summing to 27 s.", "Its runs, timed or not, include those on the perfect crystal, and the semilocal search for the defect's structures."]}}